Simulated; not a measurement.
{"formula": "Y2ScSb2", "space_group": "P4/mbm", "property": "Bader charges", "method": {"name": "r²SCAN+rVV10, with Bader's analysis of the density", "program": "our DFT code", "known_error": "In our tests on over 100 crystals, our DFT code's and VASP's mean charges of an element differed by 0.01 e in the median, and by about 0.3 e at most, in perchlorates, where our DFT code's match a calculation with all the electrons."}, "notes": ["A Bader charge is not an oxidation state: in a salt it's usually smaller, and in an alloy it also counts how the atoms share the space.", "Our own script averages the atoms' charges, and gives any maximum of the density on a bond between two like atoms of a non-metal or metalloid to those atoms.", "Electrons between the atoms, as in an electride, count as an atom's unless the density has a maximum there.", "The values leave out spin–orbit coupling."], "caution": "The crystal's structure or ground state is in some doubt; see the notes after the results.", "structure": {"cell": {"a": 7.928, "c": 4.212}, "sites": [["Y", "4g", 0.1547, 0.6547, 0], ["Sc", "2b", 0, 0, 0.5], ["Sb", "4h", 0.3487, 0.8487, 0.5]], "relaxed_in": "r²SCAN+rVV10", "starting_structure": "a calculated one from the Alexandria database"}, "values": {"mean_charges_e": {"Y": 1.5, "Sc": 0.92, "Sb": -1.95}, "mean_basin_volumes_Å3": {"Y": 17.9, "Sc": 20.3, "Sb": 38.1}}, "ground_state": {"method": "r²SCAN+rVV10", "program": "our DFT code", "energy_above_hull_meV_per_atom": 80, "magnetic_order": "ferromagnetic"}, "notes_on_the_results": {"notes": ["The remaining notes are on the crystal's structure and ground state.", "DFT often gives a metal weak moments that the real one lacks, so this one's may not be real."]}, "run_times": {"this_property": ["Our DFT code, r²SCAN+rVV10 single point with Bader charges (10 atoms, 350 k-points, spin-polarised): 44 s on 16 vCPUs (AMD EPYC)."]}}